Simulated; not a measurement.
{"formula": "SnVS2", "space_group": "R-3m", "property": "altermagnetism and spin splitting", "method": {"name": "r²SCAN", "program": "dft", "known_error": "Its classing of a given order agreed with a second analysis for all 137 antiferromagnets in our tests, so it is as sure as the calculated order and structure."}, "notes": ["The values leave out spin–orbit coupling.", "The remaining notes are on the crystal's structure and ground state.", "Without a U, r²SCAN can turn an insulating sulfide or selenide with moments into a metal, as r²SCAN did GaV₄S₈ in our tests, though most such metals had no gap in HSE06 either.", "r²SCAN can give a metal moments that are too large, or that the real one lacks, and can choose the wrong order."], "caution": "The crystal's structure or ground state is in some doubt; see the notes after the results.", "structure": {"cell": {"a": 3.387, "c": 24.926}, "sites": [["Sn", "3a", 0, 0, 0], ["V", "3b", 0, 0, 0.5], ["S", "6c", 0, 0, 0.111]], "relaxed_in": "r²SCAN", "starting_structure": "a calculated one from the Alexandria database"}, "values": {"is_altermagnet": false, "largest_spin_moment_within_a_sphere_μB": 1.45}, "ground_state": {"method": "r²SCAN", "program": "dft", "energy_above_hull_meV_per_atom": 104, "magnetic_order": "antiferromagnetic"}, "notes_on_the_results": {"notes": ["In the calculated order, spins are opposed in 2/3 of the V–V pairs at 3.39 Å. The real crystal's pattern can be another.", "It isn't an altermagnet, since a translation takes one spin's atoms to the other's, which makes the two spins' bands the same at every k-point. None of the orders that were searched is one.", "The remaining notes are on the crystal's structure and ground state.", "Another structure of this formula, one built by analogy with a form of SnTaS₂, in space group P6_3/mmc, lies 12 meV per atom below the crystal.", "In its magnetic order, a distortion strains the crystal by up to 1.5% and shifts atoms by up to 0.01 Å, which is averaged out in the structure that is given."]}}